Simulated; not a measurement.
{"series": "Be on Al's site in different crystals", "what_changes": "the host, in order of its band gap", "about": "These values are gathered from the members' own records, and the series may have further members that aren't given here. A pair of members is compared in the methods that have both. The methods disagree on it if two put it in opposite orders, each by more than any stated margin, and it's otherwise too close to tell if one is within that margin. Signs are counted likewise. A percentage is null where the mean size is within the margin. Agreement between methods doesn't show that they're right.", "quantities": [{"quantity": "the donor level, at which it stops being positive, in eV below the conduction-band bottom", "methods_and_checks": ["Each member is one guest atom in a supercell at one k-point, corrected for the cell's size, and usually by a larger cell in r²SCAN, which in narrow gaps has four. With VASP its structures were searched for in PBEsol and relaxed in r²SCAN, with rVV10 where that is named. The hybrids HSE06 and DD-RSH-CAM, in our DFT code, start mainly from those and from each other's, and r²SCAN's levels are set against HSE06's band edges, so the three aren't independent. Spin–orbit coupling is left out. Where an element has several sites, members may be on different ones. A value that isn't settled is left out, and the members' own records have further doubts. On 104 measured levels r²SCAN was 14% of the gap off on average, which passed our mark. It missed on 3d metals on a site and in Ge. On 105 measured levels HSE06 was 13% of the gap off on average, which passed our mark. It missed on 3d metals on a site, on interstitials and in Ge. On 98 measured levels DD-RSH-CAM was 16% of the gap off on average, which passed our mark. It missed on 3d metals on a site, on interstitials, in Ge, on single acceptors, on interstitial hydrogen and on 3d metals. The tests of the method as it's run here weren't blind: the calculation, and our rules for which values count, were refined after results on those cases had been seen, though nothing was fitted to them. In earlier blind tests against measurement, all three passed our mark on hydrogen and missed it on single donors, and r²SCAN passed it on 3d metals and missed it on single acceptors. A level in the gap is never negative, so the tally of signs says nothing here."], "members": [{"member": "In3AlAs4 (P-43m)", "note": "None was found in each method."}, {"member": "GaAlSb2 (P-4m2)", "note": "None was found in each method."}, {"member": "Al2SbAs (P-4m2)", "note": "None was found in each method."}, {"member": "Ga7AlAs8 (F-43m)", "note": "None was found in each method."}, {"member": "Al4Sb3As (P-43m)", "note": "None was found in each method."}, {"member": "Ga3AlAs4 (P-43m)", "note": "None was found in each method."}, {"member": "Al8SbAs7 (F-43m)", "note": "None was found in each method."}, {"member": "AlSb (F-43m)", "note": "None was found in each method."}, {"member": "GaAlAs2 (P-4m2)", "note": "None was found in each method."}, {"member": "AlAs (F-43m)", "note": "None was found in each method."}, {"member": "InAl3As4 (P-43m)", "note": "None was found in each method."}, {"member": "Ga3AlP4 (P-43m)", "note": "None was found in each method."}, {"member": "InAlP2 (P-4m2)", "note": "None was found in r²SCAN and HSE06. It isn't settled in DD-RSH-CAM."}, {"member": "AlP (F-43m)", "note": "None was found in r²SCAN and HSE06. It isn't settled in DD-RSH-CAM."}, {"member": "GaAl3P4 (P-43m)", "note": "None was found in each method."}, {"member": "InAl3P4 (P-43m)", "note": "None was found in r²SCAN and HSE06. It isn't settled in DD-RSH-CAM."}, {"member": "InAl7N8 (Cm)", "note": "None is counted, though there may be one, in r²SCAN. In HSE06 and DD-RSH-CAM a state came from a start with a further trapped hole, which r²SCAN wasn't given.", "HSE06": 4.42, "DD-RSH-CAM": 4.6}, {"member": "Al7BN8 (Cm)", "note": "It is (+1/−1) in each method.", "r²SCAN": 3.3, "HSE06": 3.23, "DD-RSH-CAM": 3.41}, {"member": "LaAlO3 (R-3c)", "note": "It is (+1/−1) in HSE06 and DD-RSH-CAM. It rests on a trapped carrier's orbital in r²SCAN. It has no larger supercell.", "r²SCAN": 4.5, "HSE06": 4.5, "DD-RSH-CAM": 4.61}, {"member": "GaAl7N8 (Cm)", "note": "None is counted, though there may be one, in r²SCAN and HSE06. In DD-RSH-CAM a state came from a start with a further trapped hole, which r²SCAN wasn't given.", "DD-RSH-CAM": 5.66}, {"member": "ScAl7N8 (Cm)", "note": "It isn't settled in r²SCAN. In DD-RSH-CAM a state came from a start with a further trapped hole, which r²SCAN wasn't given.", "HSE06": 4.8, "DD-RSH-CAM": 5.11}, {"member": "AlN (P6_3mc)", "note": "None is counted, though there may be one, in r²SCAN and HSE06. In DD-RSH-CAM a state came from a start with a further trapped hole, which r²SCAN wasn't given.", "DD-RSH-CAM": 6.1}, {"member": "Y3Al5O12 (Ia-3d)", "note": "It is (+2/−1) in HSE06. It is (+2/0) in DD-RSH-CAM. It isn't settled in r²SCAN.", "HSE06": 5.18, "DD-RSH-CAM": 5.75}, {"member": "MgAl2O4 (Fd-3m)", "note": "None is counted, though there may be one, in r²SCAN.", "HSE06": 6.19, "DD-RSH-CAM": 6.59}, {"member": "Al2O3 (R-3c)", "note": "It isn't settled in r²SCAN. In DD-RSH-CAM a state came from a start with a further trapped hole, which r²SCAN wasn't given.", "HSE06": 7.3, "DD-RSH-CAM": 7.71}, {"member": "AlF3 (R-3c)", "note": "None is counted, though there may be one, in r²SCAN.", "HSE06": 9.06, "DD-RSH-CAM": 11.02}], "agreement": {"margin": 0.05, "all methods": {"on_each_member's_sign": {"agree": 8, "disagree": 0}, "on_each_pair's_order": {"agree": 27, "disagree": 0, "too_close_to_tell": 1}}, "HSE06 against DD-RSH-CAM": {"on_each_member's_sign": {"agree": 8, "disagree": 0}, "on_each_pair's_order": {"agree": 27, "disagree": 0, "too_close_to_tell": 1}, "mean_difference": -0.515, "mean_absolute_difference_as_percent_of_the_mean_size": 8.4, "mean_absolute_difference_in_changes_between_members_as_percent_of_their_mean_size": 20.8}, "r²SCAN against DD-RSH-CAM": {"on_each_member's_sign": {"agree": 2, "disagree": 0}, "on_each_pair's_order": {"agree": 1, "disagree": 0}, "mean_difference": -0.11, "mean_absolute_difference_as_percent_of_the_mean_size": 2.7, "mean_absolute_difference_in_changes_between_members_as_percent_of_their_mean_size": 0.0}}}, {"quantity": "the acceptor level, at which it turns negative, in eV above the valence-band top", "methods_and_checks": ["Each member is one guest atom in a supercell at one k-point, corrected for the cell's size, and usually by a larger cell in r²SCAN, which in narrow gaps has four. With VASP its structures were searched for in PBEsol and relaxed in r²SCAN, with rVV10 where that is named. The hybrids HSE06 and DD-RSH-CAM, in our DFT code, start mainly from those and from each other's, and r²SCAN's levels are set against HSE06's band edges, so the three aren't independent. Spin–orbit coupling is left out. Where an element has several sites, members may be on different ones. A value that isn't settled is left out, and the members' own records have further doubts. On 104 measured levels r²SCAN was 14% of the gap off on average, which passed our mark. It missed on 3d metals on a site and in Ge. On 105 measured levels HSE06 was 13% of the gap off on average, which passed our mark. It missed on 3d metals on a site, on interstitials and in Ge. On 98 measured levels DD-RSH-CAM was 16% of the gap off on average, which passed our mark. It missed on 3d metals on a site, on interstitials, in Ge, on single acceptors, on interstitial hydrogen and on 3d metals. The tests of the method as it's run here weren't blind: the calculation, and our rules for which values count, were refined after results on those cases had been seen, though nothing was fitted to them. In earlier blind tests against measurement, all three passed our mark on hydrogen and missed it on single donors, and r²SCAN passed it on 3d metals and missed it on single acceptors. A level in the gap is never negative, so the tally of signs says nothing here."], "members": [{"member": "In3AlAs4 (P-43m)", "note": "A hydrogen-like model gives it in each method.", "r²SCAN+rVV10": 0.04, "HSE06": 0.04, "DD-RSH-CAM": 0.04}, {"member": "GaAlSb2 (P-4m2)", "note": "A hydrogen-like model gives it in each method.", "r²SCAN+rVV10": 0.02, "HSE06": 0.02, "DD-RSH-CAM": 0.02}, {"member": "Al2SbAs (P-4m2)", "note": "It is probably shallower than is given in r²SCAN+rVV10. A spread carrier makes it less sure in HSE06 and DD-RSH-CAM.", "r²SCAN+rVV10": 0.11, "HSE06": 0.21, "DD-RSH-CAM": 0.28}, {"member": "Ga7AlAs8 (F-43m)", "note": "A hydrogen-like model gives it in each method.", "r²SCAN": 0.04, "HSE06": 0.04, "DD-RSH-CAM": 0.04}, {"member": "Al4Sb3As (P-43m)", "note": "A hydrogen-like model gives it in each method.", "r²SCAN+rVV10": 0.06, "HSE06": 0.06, "DD-RSH-CAM": 0.06}, {"member": "Ga3AlAs4 (P-43m)", "note": "A hydrogen-like model gives it in each method.", "r²SCAN": 0.04, "HSE06": 0.04, "DD-RSH-CAM": 0.04}, {"member": "Al8SbAs7 (F-43m)", "note": "A hydrogen-like model gives it in r²SCAN. A spread carrier makes it less sure in HSE06 and DD-RSH-CAM.", "r²SCAN": 0.08, "HSE06": 0.24, "DD-RSH-CAM": 0.34}, {"member": "AlSb (F-43m)", "note": "A hydrogen-like model gives it in each method.", "r²SCAN+rVV10": 0.06, "HSE06": 0.06, "DD-RSH-CAM": 0.06}, {"member": "GaAlAs2 (P-4m2)", "note": "A hydrogen-like model gives it in each method.", "r²SCAN": 0.04, "HSE06": 0.04, "DD-RSH-CAM": 0.04}, {"member": "AlAs (F-43m)", "note": "A hydrogen-like model gives it in each method.", "r²SCAN": 0.1, "HSE06": 0.1, "DD-RSH-CAM": 0.1}, {"member": "InAl3As4 (P-43m)", "note": "A hydrogen-like model gives it in each method.", "r²SCAN": 0.09, "HSE06": 0.09, "DD-RSH-CAM": 0.09}, {"member": "Ga3AlP4 (P-43m)", "note": "A hydrogen-like model gives it in each method.", "r²SCAN": 0.08, "HSE06": 0.08, "DD-RSH-CAM": 0.08}, {"member": "InAlP2 (P-4m2)", "note": "It is probably shallower than is given in r²SCAN. A spread carrier makes it less sure in HSE06. It isn't settled in DD-RSH-CAM.", "r²SCAN": 0.1, "HSE06": 0.2}, {"member": "AlP (F-43m)", "note": "A hydrogen-like model gives it in r²SCAN. A spread carrier makes it less sure in HSE06. It isn't settled in DD-RSH-CAM.", "r²SCAN": 0.14, "HSE06": 0.2}, {"member": "GaAl3P4 (P-43m)", "note": "A hydrogen-like model gives it in each method.", "r²SCAN": 0.12, "HSE06": 0.12, "DD-RSH-CAM": 0.12}, {"member": "InAl3P4 (P-43m)", "note": "It is probably shallower than is given in r²SCAN. A spread carrier makes it less sure in HSE06. It isn't settled in DD-RSH-CAM.", "r²SCAN": 0.17, "HSE06": 0.26}, {"member": "YAl3N4 (Cm)", "note": "In DD-RSH-CAM a state came from a start with a further trapped hole, which r²SCAN wasn't given.", "r²SCAN": 1.25, "HSE06": 1.31, "DD-RSH-CAM": 1.88}, {"member": "InAl7N8 (Cm)", "note": "It rests on a trapped carrier's orbital in r²SCAN. In HSE06 and DD-RSH-CAM a state came from a start with a further trapped hole, which r²SCAN wasn't given.", "r²SCAN": 1.27, "HSE06": 1.0, "DD-RSH-CAM": 1.69}, {"member": "Al7BN8 (Cm)", "note": "It is (+1/−1) in each method.", "r²SCAN": 1.79, "HSE06": 1.81, "DD-RSH-CAM": 2.48}, {"member": "LaAlO3 (R-3c)", "note": "It is (+1/−1) in HSE06 and DD-RSH-CAM. It rests on a trapped carrier's orbital in r²SCAN. It has no larger supercell.", "r²SCAN": 0.84, "HSE06": 0.98, "DD-RSH-CAM": 1.81}, {"member": "GaAl7N8 (Cm)", "note": "It rests on a trapped carrier's orbital in r²SCAN. In DD-RSH-CAM a state came from a start with a further trapped hole, which r²SCAN wasn't given.", "r²SCAN": 1.21, "HSE06": 0.94, "DD-RSH-CAM": 1.66}, {"member": "ScAl7N8 (Cm)", "note": "It rests on a trapped carrier's orbital in r²SCAN. In DD-RSH-CAM a state came from a start with a further trapped hole, which r²SCAN wasn't given.", "r²SCAN": 1.61, "HSE06": 1.37, "DD-RSH-CAM": 2.06}, {"member": "AlN (P6_3mc)", "note": "It rests on a trapped carrier's orbital in r²SCAN. In DD-RSH-CAM a state came from a start with a further trapped hole, which r²SCAN wasn't given.", "r²SCAN": 1.28, "HSE06": 1.0, "DD-RSH-CAM": 1.76}, {"member": "Y3Al5O12 (Ia-3d)", "note": "It is (+2/−1) in HSE06. It rests on a trapped carrier's orbital in r²SCAN.", "r²SCAN": 1.65, "HSE06": 1.1, "DD-RSH-CAM": 2.57}, {"member": "MgAl2O4 (Fd-3m)", "note": "It rests on a trapped carrier's orbital in r²SCAN.", "r²SCAN": 2.33, "HSE06": 1.41, "DD-RSH-CAM": 3.12}, {"member": "Al2O3 (R-3c)", "note": "It rests on a trapped carrier's orbital in r²SCAN. In DD-RSH-CAM a state came from a start with a further trapped hole, which r²SCAN wasn't given.", "r²SCAN": 2.12, "HSE06": 1.2, "DD-RSH-CAM": 2.66}, {"member": "AlF3 (R-3c)", "note": "It rests on a trapped carrier's orbital in r²SCAN.", "r²SCAN": 3.72, "HSE06": 1.85, "DD-RSH-CAM": 5.24}], "agreement": {"margin": 0.05, "all methods": {"on_each_member's_sign": {"agree": 22, "disagree": 0, "too_close_to_tell": 5}, "on_each_pair's_order": {"agree": 255, "disagree": 9, "too_close_to_tell": 72}}, "DD-RSH-CAM against HSE06": {"on_each_member's_sign": {"agree": 19, "disagree": 0, "too_close_to_tell": 5}, "on_each_pair's_order": {"agree": 220, "disagree": 7, "too_close_to_tell": 49}, "mean_difference": 0.547, "mean_absolute_difference_as_percent_of_the_mean_size": 86.9, "mean_absolute_difference_in_changes_between_members_as_percent_of_their_mean_size": 109.4}, "r²SCAN against HSE06": {"on_each_member's_sign": {"agree": 19, "disagree": 0, "too_close_to_tell": 3}, "on_each_pair's_order": {"agree": 181, "disagree": 5, "too_close_to_tell": 45}, "mean_difference": 0.213, "mean_absolute_difference_as_percent_of_the_mean_size": 38.7, "mean_absolute_difference_in_changes_between_members_as_percent_of_their_mean_size": 62.4}, "r²SCAN+rVV10 against HSE06": {"on_each_member's_sign": {"agree": 3, "disagree": 0, "too_close_to_tell": 2}, "on_each_pair's_order": {"agree": 2, "disagree": 0, "too_close_to_tell": 8}, "mean_difference": -0.02, "mean_absolute_difference_as_percent_of_the_mean_size": 25.6, "mean_absolute_difference_in_changes_between_members_as_percent_of_their_mean_size": 50.0}}}, {"quantity": "formation energy from the elements at 0 K, with the Fermi level in mid-gap, in eV", "methods_and_checks": ["The guest comes from its element at 0 K, and any atom that it replaces returns to its own, so no compound limits their chemical potentials. The Fermi level is in the middle of HSE06's gap, and each method has its own lowest charge there. The elements have r²SCAN's structures and magnetic orders in each method, but for weak moments and moves worth under 0.05 eV, and any change that r²SCAN found in a larger supercell is added in each. Unless it's noted otherwise, the r²SCAN and rev-vdW-DF2 values are VASP's, shifted by our DFT code's difference from it on single points in r²SCAN. The HSE06 value comes from the same code and supercells as its levels, with no dispersion forces. The rev-vdW-DF2 value comes from single points in VASP on r²SCAN's structures and spins, at each charge within 0.5 eV of the lowest in r²SCAN. HSE06's and rev-vdW-DF2's formation energies haven't been checked against measurements."], "members": [{"member": "In3AlAs4 (P-43m)", "r²SCAN+rVV10": 1.13, "HSE06": 1.16, "rev-vdW-DF2": 0.9}, {"member": "GaAlSb2 (P-4m2)", "r²SCAN+rVV10": 0.6, "HSE06": 0.57, "rev-vdW-DF2": 0.43}, {"member": "Al2SbAs (P-4m2)", "r²SCAN+rVV10": 0.89, "HSE06": 0.84, "rev-vdW-DF2": 0.7}, {"member": "Ga7AlAs8 (F-43m)", "r²SCAN": 0.62, "HSE06": 0.65, "rev-vdW-DF2": 0.37}, {"member": "Al4Sb3As (P-43m)", "r²SCAN+rVV10": 0.79, "HSE06": 0.75, "rev-vdW-DF2": 0.62}, {"member": "Ga3AlAs4 (P-43m)", "r²SCAN": 0.64, "HSE06": 0.66, "rev-vdW-DF2": 0.41}, {"member": "Al8SbAs7 (F-43m)", "r²SCAN": 0.89, "HSE06": 0.85, "rev-vdW-DF2": 0.68}, {"member": "AlSb (F-43m)", "r²SCAN+rVV10": 0.57, "HSE06": 0.52, "rev-vdW-DF2": 0.41}, {"member": "GaAlAs2 (P-4m2)", "r²SCAN": 0.72, "HSE06": 0.73, "rev-vdW-DF2": 0.48}, {"member": "AlAs (F-43m)", "r²SCAN": 0.96, "HSE06": 0.94, "rev-vdW-DF2": 0.74}, {"member": "InAl3As4 (P-43m)", "r²SCAN": 0.84, "HSE06": 0.83, "rev-vdW-DF2": 0.61}, {"member": "Ga3AlP4 (P-43m)", "r²SCAN": 0.72, "HSE06": 0.72, "rev-vdW-DF2": 0.46}, {"member": "InAlP2 (P-4m2)", "r²SCAN": 0.99, "HSE06": 0.99, "rev-vdW-DF2": 0.73}, {"member": "AlP (F-43m)", "r²SCAN": 1.28, "HSE06": 1.25, "rev-vdW-DF2": 1.05}, {"member": "GaAl3P4 (P-43m)", "r²SCAN": 1.09, "HSE06": 1.07, "rev-vdW-DF2": 0.84}, {"member": "InAl3P4 (P-43m)", "r²SCAN": 1.12, "HSE06": 1.11, "rev-vdW-DF2": 0.87}, {"member": "YAl3N4 (Cm)", "note": "In DD-RSH-CAM a state came from a start with a further trapped hole, which r²SCAN wasn't given.", "r²SCAN": 2.02, "rev-vdW-DF2": 2.14}, {"member": "InAl7N8 (Cm)", "note": "In HSE06 and DD-RSH-CAM a state came from a start with a further trapped hole, which r²SCAN wasn't given.", "r²SCAN": 2.21, "HSE06": 2.15, "rev-vdW-DF2": 1.88}, {"member": "Al7BN8 (Cm)", "r²SCAN": 1.7, "HSE06": 1.66, "rev-vdW-DF2": 1.39}, {"member": "LaAlO3 (R-3c)", "note": "It has no larger supercell.", "r²SCAN": 3.11, "HSE06": 3.02, "rev-vdW-DF2": 2.68}, {"member": "GaAl7N8 (Cm)", "note": "In DD-RSH-CAM a state came from a start with a further trapped hole, which r²SCAN wasn't given.", "r²SCAN": 1.89, "HSE06": 1.83, "rev-vdW-DF2": 1.55}, {"member": "ScAl7N8 (Cm)", "note": "In DD-RSH-CAM a state came from a start with a further trapped hole, which r²SCAN wasn't given.", "r²SCAN": 2.04, "HSE06": 2.0, "rev-vdW-DF2": 1.72}, {"member": "AlN (P6_3mc)", "note": "In DD-RSH-CAM a state came from a start with a further trapped hole, which r²SCAN wasn't given.", "r²SCAN": 1.79, "HSE06": 1.73, "rev-vdW-DF2": 1.45}, {"member": "Y3Al5O12 (Ia-3d)", "r²SCAN": 2.32, "HSE06": 2.27, "rev-vdW-DF2": 1.96}, {"member": "MgAl2O4 (Fd-3m)", "r²SCAN": 3.24, "HSE06": 3.18, "rev-vdW-DF2": 2.88}, {"member": "Al2O3 (R-3c)", "note": "In DD-RSH-CAM a state came from a start with a further trapped hole, which r²SCAN wasn't given.", "r²SCAN": 1.91, "HSE06": 1.81, "rev-vdW-DF2": 1.62}, {"member": "AlF3 (R-3c)", "r²SCAN": 3.93, "HSE06": 3.8, "rev-vdW-DF2": 3.6}], "agreement": {"margin": 0.1, "all methods": {"on_each_member's_sign": {"agree": 27, "disagree": 0}, "on_each_pair's_order": {"agree": 300, "disagree": 2, "too_close_to_tell": 44}}, "HSE06 against rev-vdW-DF2": {"on_each_member's_sign": {"agree": 26, "disagree": 0}, "on_each_pair's_order": {"agree": 282, "disagree": 0, "too_close_to_tell": 43}, "mean_difference": 0.233, "mean_absolute_difference_as_percent_of_the_mean_size": 19.5, "mean_absolute_difference_in_changes_between_members_as_percent_of_their_mean_size": 7.5}, "r²SCAN against rev-vdW-DF2": {"on_each_member's_sign": {"agree": 22, "disagree": 0}, "on_each_pair's_order": {"agree": 210, "disagree": 2, "too_close_to_tell": 19}, "mean_difference": 0.269, "mean_absolute_difference_as_percent_of_the_mean_size": 20.5, "mean_absolute_difference_in_changes_between_members_as_percent_of_their_mean_size": 9.9}, "r²SCAN+rVV10 against rev-vdW-DF2": {"on_each_member's_sign": {"agree": 5, "disagree": 0}, "on_each_pair's_order": {"agree": 8, "disagree": 0, "too_close_to_tell": 2}, "mean_difference": 0.184, "mean_absolute_difference_as_percent_of_the_mean_size": 30.1, "mean_absolute_difference_in_changes_between_members_as_percent_of_their_mean_size": 12.8}}}]}